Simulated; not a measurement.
{"formula": "Ce5Mg41", "space_group": "I4/m", "property": "Bader charges", "method": {"name": "r²SCAN, with Bader's analysis of the density", "program": "our DFT code", "known_error": "In our tests on over 100 crystals, our DFT code's and VASP's mean charges of an element differed by 0.01 e in the median, and by about 0.3 e at most, in perchlorates, where our DFT code's match a calculation with all the electrons."}, "notes": ["Sites are numbered by element in the order of the structure's list, and are given only where an element's atoms differ by 0.05 e or more.", "A Bader charge is not an oxidation state: in a salt it's usually smaller, and in an alloy it also counts how the atoms share the space.", "Our own script averages the atoms' charges, and gives any maximum of the density on a bond between two like atoms of a non-metal or metalloid to those atoms.", "Electrons between the atoms, as in an electride, count as an atom's unless the density has a maximum there.", "The remaining notes are on the crystal's structure and ground state.", "r²SCAN leaves the 4f electron of trivalent Ce at the Fermi level, which can make an insulator a metal. A partly filled 4f shell has several states in r²SCAN, and a calculation can end in one that is up to 0.1 eV per atom above the lowest.", "r²SCAN can give a metal moments that are too large, or that the real one lacks, and can choose the wrong order."], "caution": "The crystal's structure or ground state is in some doubt; see the notes after the results.", "structure": {"cell": {"a": 14.748, "c": 10.386}, "sites": [["Ce", "2a", 0, 0, 0], ["Ce", "8h", 0.2379, 0.4298, 0], ["Mg", "2b", 0, 0, 0.5], ["Mg", "8f", 0.25, 0.25, 0.25], ["Mg", "8h", 0.0116, 0.5967, 0], ["Mg", "8h", 0.1219, 0.2219, 0], ["Mg", "8h", 0.2159, 0.6607, 0], ["Mg", "16i", 0.0613, 0.7717, 0.1465], ["Mg", "16i", 0.0768, 0.1364, 0.3085], ["Mg", "16i", 0.0768, 0.3673, 0.2569]], "relaxed_in": "r²SCAN", "starting_structure": "a measured one from the Crystallography Open Database"}, "values": {"mean_charges_e": {"Ce": 0.99, "Mg": -0.05}, "charges_of_unlike_sites_e": {"Ce1": 1.17, "Ce2": 0.95, "Mg1": 0.1, "Mg2": -1.12, "Mg3": -0.05, "Mg4": 0.61, "Mg5": -0.44, "Mg6": -0.18, "Mg7": 0.51, "Mg8": -0.1}, "mean_basin_volumes_Å3": {"Ce": 29.8, "Mg": 23.2}, "electrons_outside_the_atoms_per_formula_unit": 2.95}, "ground_state": {"method": "r²SCAN", "program": "our DFT code", "energy_above_hull_meV_per_atom": 0, "magnetic_order": "ferromagnetic", "kind_of_order_is_decided_in_this_method": false}, "notes_on_the_results": {"notes": ["The density has maxima away from the nuclei, whose 2.95 electrons per formula unit belong to no atom.", "The basins leave out 3% of the cell, where the density is under 0.001 electrons per bohr³ or belongs to no atom.", "The remaining notes are on the crystal's structure and ground state.", "The magnetic order is undecided, since the runs disagree on how the lowest states rank."]}, "run_times": {"this_property": ["Our DFT code, r²SCAN single point with Bader charges (46 atoms, 96 k-points, spin-polarised): 40 min on 32 vCPUs (Intel Xeon)."]}}